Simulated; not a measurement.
{"formula": "NaAgMoO4", "space_group": "Pnma", "property": "elastic stiffness", "method": {"name": "r²SCAN, from the stresses under strains of about 1% with the atoms relaxed, at 0 K", "program": "dft", "known_error": "In our tests of r²SCAN on semiconductors and insulators without moments, the bulk modulus was typically 6% from the measured one (167 crystals), and the shear modulus 4%, mostly too high (57)."}, "notes": ["The constants are the independent ones, in Voigt's notation, with x along a and y in the plane of a and b.", "The first three moduli are a polycrystal's, as Hill's means of Reuss's and Voigt's bounds, and they give the sound speeds and the Debye temperature. The hydrostatic bulk modulus is a single crystal's, in the limit of zero pressure. The minimum conductivity is Cahill's estimate of what vibrations alone would carry in the same solid fully disordered, at high temperature, and isn't the crystal's.", "An elastically stable crystal can still have unstable vibrations.", "The remaining notes are on the crystal's structure and ground state.", "r²SCAN puts Cu's and Ag's filled d levels too high, so such a compound's gap is typically 0.8 to 1.5 eV too narrow, and can close."], "structure": {"cell": {"a": 10.315, "b": 7.08, "c": 5.582}, "sites": [["Na", "4a", 0, 0, 0], ["Ag", "4c", 0.1355, 0.25, 0.4987], ["Mo", "4c", 0.3165, 0.25, 0.0143], ["O", "4c", 0.1458, 0.25, 0.0706], ["O", "4c", 0.3561, 0.25, 0.7057], ["O", "8d", 0.1163, 0.5471, 0.6515]], "relaxed_in": "r²SCAN", "starting_structure": "a calculated one from the Open Quantum Materials Database"}, "values": {"bulk_modulus_GPa": 50.4, "shear_modulus_GPa": 19.8, "young_modulus_GPa": 52.6, "poisson_ratio": 0.33, "elastically_stable": true, "elastic_constants_GPa": {"C11": 74.1, "C12": 31.9, "C13": 32.9, "C22": 106, "C23": 40.8, "C33": 70.5, "C44": 15.9, "C55": 21.3, "C66": 16.4}, "density_g_per_cm3": 4.74, "hydrostatic_bulk_modulus_GPa": 49.5, "bulk_modulus_bounds_GPa": [49.5, 51.3], "shear_modulus_bounds_GPa": [19.3, 20.4], "universal_anisotropy_index": 0.33, "bulk_over_shear_modulus": 2.54, "young_moduli_along_x_y_z_GPa": [56.7, 79.8, 48.2], "linear_compressibilities_along_x_y_z_per_TPa": [8.24, 3.82, 8.13], "longitudinal_sound_speed_km_per_s": 4.03, "transverse_sound_speed_km_per_s": 2.05, "mean_sound_speed_km_per_s": 2.29, "debye_temperature_K": 280, "minimum_lattice_thermal_conductivity_W_per_m_K": 0.76}, "ground_state": {"method": "r²SCAN", "program": "dft", "energy_above_hull_meV_per_atom": 3, "magnetic_order": "none"}, "run_times": {"this_property": ["r²SCAN relaxation in a fixed cell for the elastic constants, 7 runs (28 atoms, 48 k-points): from 15 s (2 steps) to 50 s (6 steps) on 16 vCPUs, summing to 3.2 min."]}}